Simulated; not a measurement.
{"formula": "Sr2MgSbAs", "space_group": "Cmc2_1", "property": "Seebeck coefficient against doping and temperature", "of": {"carriers": "holes"}, "method": {"name": "Boltzmann equation at a constant relaxation time, on HSE06's bands with spin–orbit coupling, as our own script fitted them to its levels and r²SCAN's", "program": "The DFT code and BoltzTraP2 26.3.1", "known_error": "In our only tests with gaps over 1 eV in r²SCAN, on three oxides and TiCoSb, whose gaps reach 2.2 eV, it fell short of all 14 measured coefficients, typically by a third. Our checks add no k-points between the lines that a note describes, so a value can occasionally be off by several times what they show, above all where many bands cross near an edge, as in a supercell."}, "notes": ["Each mass is that of one parabolic band with as many holes and the same conductivity or Seebeck coefficient.", "The values without an axis are for grains of all orientations side by side.", "While one sign of carrier conducts, the coefficient depends on how the relaxation time changes with energy, and not on its length. The second set of values has scattering in proportion to the density of states, which in doped crystals missed measurements by more, nearly always falling short, and sometimes had the wrong sign.", "The highest power factor is sought among the dopings of 10¹⁷ to 10²¹ per cm³ that give the coefficient the carriers' own sign, and leave the Fermi level within 0.5 eV of the gap.", "Doping only moves the Fermi level in the static crystal's bands, which is crude at 10²¹ per cm³. Phonon drag and polarons are left out, and whether the crystal can be so doped or so heated isn't calculated.", "The remaining notes are on the crystal's structure and ground state.", "The gap in r²SCAN+rVV10 is typically 20 to 30% too narrow, by our tests."], "structure": {"cell": {"a": 4.555, "b": 17.025, "c": 8.041}, "sites": [["Sr", "4a", 0, 0.0393, 0], ["Sr", "4a", 0, 0.2129, 0.3603], ["Mg", "4a", 0, 0.403, 0.1572], ["Sb", "4a", 0, 0.4332, 0.7966], ["As", "4a", 0, 0.1697, 0.7377]], "relaxed_in": "r²SCAN+rVV10", "starting_structure": "a calculated one from the Open Quantum Materials Database"}, "values": {"net_doping_per_cm3": [1e+18, 1e+19, 1e+20, 1e+21], "seebeck_coefficient_microvolt_per_K": {"300 K": [455, 264, 116, 30], "600 K": [571, 375, 194, 62], "900 K": [633, 437, 247, 92]}, "seebeck_coefficient_with_scattering_by_density_of_states_microvolt_per_K": {"300 K": [379, 190, 54, 8], "600 K": [487, 292, 121, 18], "900 K": [551, 356, 171, 34]}, "seebeck_coefficient_by_axis_microvolt_per_K": {"a": {"300 K": [459, 268, 116, 29], "600 K": [571, 375, 193, 59], "900 K": [632, 435, 244, 89]}, "b": {"300 K": [433, 242, 92, 51], "600 K": [556, 361, 191, 93], "900 K": [645, 449, 266, 127]}, "c": {"300 K": [459, 272, 131, 16], "600 K": [580, 383, 199, 41], "900 K": [630, 434, 240, 69]}}, "conductivity_over_relaxation_time_1e18_per_ohm_m_s": {"300 K": [0.047, 0.46, 4.0, 27], "600 K": [0.039, 0.38, 3.6, 26], "900 K": [0.033, 0.33, 3.2, 24]}, "conductivity_over_relaxation_time_by_axis_1e18_per_ohm_m_s": {"a": {"300 K": [0.095, 0.94, 8.3, 54], "600 K": [0.081, 0.8, 7.5, 52], "900 K": [0.069, 0.69, 6.6, 48]}, "b": {"300 K": [0.023, 0.22, 1.5, 13], "600 K": [0.016, 0.15, 1.3, 12], "900 K": [0.013, 0.13, 1.3, 12]}, "c": {"300 K": [0.022, 0.22, 2.1, 14], "600 K": [0.02, 0.2, 1.9, 13], "900 K": [0.018, 0.17, 1.7, 11]}}, "undoped_seebeck_coefficient_microvolt_per_K": {"600 K": -401, "900 K": -292}, "undoped_seebeck_coefficient_with_scattering_by_density_of_states_microvolt_per_K": {"600 K": -719, "900 K": -513}, "undoped_seebeck_coefficient_by_axis_microvolt_per_K": {"a": {"600 K": -418, "900 K": -303}, "b": {"600 K": -123, "900 K": 4}, "c": {"600 K": -495, "900 K": -390}}, "undoped_conductivity_over_relaxation_time_1e18_per_ohm_m_s": {"600 K": 1e-05, "900 K": 0.0015}, "undoped_conductivity_over_relaxation_time_by_axis_1e18_per_ohm_m_s": {"a": {"600 K": 2.1e-05, "900 K": 0.0031}, "b": {"600 K": 3.2e-06, "900 K": 0.00042}, "c": {"600 K": 5.7e-06, "900 K": 0.00089}}, "undoped_carriers_of_each_sign_per_cm3": {"600 K": 88000000000000.0, "900 K": 1.5e+16}, "fermi_level_below_the_valence_band_top_eV": {"300 K": [-0.07, 0.0, 0.09, 0.32], "600 K": [-0.21, -0.08, 0.05, 0.3], "900 K": [-0.37, -0.19, 0.0, 0.28]}, "conductivity_mass_in_electron_masses": {"300 K": [0.6, 0.62, 0.71, 1.1], "600 K": [0.73, 0.73, 0.79, 1.1], "900 K": [0.84, 0.85, 0.89, 1.2]}, "seebeck_mass_in_electron_masses": {"300 K": [0.74, 0.76, 0.93, 1.0], "600 K": [0.91, 0.92, 0.98, 1.0], "900 K": [0.99, 1.0, 1.0, 1.1]}, "highest_power_factor_over_relaxation_time_1e10_W_per_m_K2_s": {"300 K": 5.4, "600 K": 15, "900 K": 24}, "doping_at_that_power_factor_per_cm3": {"300 K": 1e+20, "600 K": 2e+20, "900 K": 4e+20}, "seebeck_coefficient_at_that_power_factor_microvolt_per_K": {"300 K": 102, "600 K": 138, "900 K": 152}, "gap_of_these_bands_eV": 1.34}, "ground_state": {"method": "r²SCAN+rVV10", "program": "dft", "energy_above_hull_meV_per_atom": 5, "magnetic_order": "none"}, "notes_on_the_results": {"notes": ["The bands are r²SCAN's, corrected by a fit to HSE06's own levels at 40 k-points. Near the edges the fit misses a point that is left out of it by about 5 meV, on average.", "The bands have a gap of 1.34 eV, against a gap of 1.16 eV in r²SCAN with spin–orbit coupling.", "Within 0.3 eV of their top, the valence bands have maxima at Γ (one valley), at Γ (one valley, 0.20 eV lower) and at the zone-boundary point k = (0, 0, 0.5) (one valley, in one spin–orbit branch, 0.30 eV lower). Here k is in the reciprocal axes of the conventional cell. Valleys with a barrier of under 15 meV between them count as one. Where the coupling parts the spins, a valley that is named for a point may lie beside it. Where two bands cross, the interpolation can make the crossing look like a valley.", "The sums count the calculated bands' states within 1.2 eV of the band edges, with BoltzTraP2's limit on the Fermi function's argument (fd._FD_XMAX) set to 60. For the second set, our script finds the mean squared velocity at each energy in bins of 0.005 meV, on up to eight randomly shifted k-meshes.", "BoltzTraP2 interpolated the bands from 407 k-points that symmetry leaves distinct, and misses further points near the edges by about 1 meV. The crystal's lattice planes lie up to 8.5 Å apart, so each k-point near a band edge was put on a line of 16 across the zone, at right angles to those planes. As a check, the sums were repeated with lines of half as many, and with a Fourier series that is smoother from one line to the next, each time with other random shifts. That changes the given tables of Seebeck coefficients and conductivities by 1% or less, with a coefficient's size taken as at least 86 μV/K and at most 500.", "The undoped values hang on the gap, and the coefficient above all on the assumption that electrons and holes have the same relaxation time. At 600 and 900 K they hold only for a perfect crystal, since a real one's defects can outnumber so few carriers. At 300 K so few carriers cross the gap that they aren't given."]}, "run_times": {"this_property": ["r²SCAN single point, 2 runs (10 atoms): 10 s (45 k-points) and 23 s (144 k-points) on 4 vCPUs (AMD EPYC).", "r²SCAN single point with band energies, 2 runs (10 atoms, 45 k-points): 16 s (bands at 17 k-points) and 68 s (bands at 62 k-points) on 4 vCPUs (AMD EPYC).", "r²SCAN+SOC single point with band energies, 7 runs (10 atoms, 45 k-points): from 14 s (bands at 6 k-points) to 45 s (bands at 79 k-points) on 16 vCPUs (AMD EPYC), summing to 3.0 min.", "Gaussian-process model of a hybrid's correction to the bands, 3 runs: 2 s each on 4 vCPUs (AMD EPYC), summing to 6 s.", "HSE06+SOC single point with band energies, 2 runs (10 atoms, 10 k-points, light settings): 2.9 min (bands at 15 k-points) and 3.1 min (bands at 19 k-points) on 16 vCPUs (AMD EPYC).", "r²SCAN+SOC single point with band energies, 2 runs (10 atoms, 45 k-points): 74 s (bands at 120 k-points) and 76 s (bands at 121 k-points) on 16 vCPUs (Intel Xeon).", "BoltzTraP2, band interpolation and Boltzmann transport, 3 runs (10 atoms, 18 bands): from 20 s to 38 s (both of those: 407 irreducible k-points) on 4 vCPUs (Intel Xeon), summing to 88 s.", "BoltzTraP2, band interpolation and search for valleys (10 atoms, 18 bands, 172 irreducible k-points): 8 s on 4 vCPUs (Intel Xeon).", "Together these used 3.3 vCPU-hours."]}}